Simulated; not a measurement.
{"formula": "AgVTe4", "space_group": "C2/m", "property": "altermagnetism and spin splitting", "method": {"name": "r²SCAN+rVV10", "program": "dft", "known_error": "Its classing of a given order agreed with a second analysis for all 137 antiferromagnets in our tests, so it is as sure as the calculated order and structure."}, "notes": ["The values leave out spin–orbit coupling.", "The remaining notes are on the crystal's structure and ground state.", "r²SCAN+rVV10 can give a metal moments that are too large, or that the real one lacks, and can choose the wrong order."], "values": {"is_altermagnet": false, "largest_spin_moment_within_a_sphere_μB": 1.93}, "structure": {"cell": {"a": 13.396, "b": 3.907, "c": 7.731, "beta": 125.1}, "sites": [["Ag", "2a", 0, 0, 0], ["V", "2d", 0, 0.5, 0.5], ["Te", "4i", 0.116, 0, 0.8068], ["Te", "4i", 0.3476, 0, 0.6291]], "relaxed_in": "r²SCAN+rVV10", "starting_structure": "a calculated one from the Alexandria database"}, "ground_state": {"method": "r²SCAN+rVV10", "program": "dft", "energy_above_hull_meV_per_atom": 82, "magnetic_order": "antiferromagnetic"}, "notes_on_the_results": {"notes": ["In the calculated order, spins are parallel out to 3.91 Å, and opposed in all of the V–V pairs at 6.98 Å and in none at 6.99 Å. The real crystal's pattern can be another.", "It isn't an altermagnet, since a translation takes one spin's atoms to the other's, which makes the two spins' bands the same at every k-point. None of the orders that were searched is one."]}}